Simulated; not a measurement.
{"molecule": "Ru(allyl)(CO)3", "what": "How (allyl)tricarbonylruthenium ionises, takes up an electron and breaks into ions, in the gas", "formula": "C6H5O3Ru", "ligands": {"allyl": "allyl", "CO": "carbonyl"}, "about": "Each species is calculated as one molecule in vacuum, in its lowest form found. Molecules are chosen to fill series, and some have never been made.", "series": ["The ions of M(allyl)(CO)3, in the gas", "The ions of Ru(CO)3X, in the gas", "The ions of Ru(allyl)(CO)ₙ, in the gas", "Ions by the loss of allyl from M(allyl)(CO)3, in the gas", "Ions by the loss of X from Ru(CO)3X, in the gas", "Ions by the loss of allyl from Ru(allyl)(CO)ₙ, in the gas", "Ions by the loss of CO from M(allyl)(CO)3, in the gas", "Ions by the loss of CO from Ru(CO)3X, in the gas", "Ions by the loss of CO from Ru(allyl)(CO)ₙ, in the gas"], "method": {"program": "PySCF 2.15.1, with density fitting. Our own code converges most of its orbitals, by direct minimisation, moves the atoms, and does some of its sums in a faster order.", "structures": "Relaxed in ωB97X-D3(BJ) and def2-TZVP (def2-SVP on C and H past 12 atoms), with core potentials beyond Kr, and with diffuse s and p functions for an anion. Differences of its forces gave the harmonic vibrations. Hirshfeld's charges and spins rest on spherical, spin-restricted Hartree–Fock atoms in their ground configurations, with fractional fillings.", "search": "A neutral's shapes, conformers and spins were searched with the learned potential OrbMol-v2, and then with DFT. Each ion was relaxed in its likely spins, first in def2-SVP, from the neutral's structure, from forms that the potential proposed and, with up to 8 atoms, from stretched and bent ones. It's the lowest form that any start reached, even if its bonds changed. Other isomers weren't searched for, and may lie lower.", "energies": "Differences of single points on those structures, with all electrons and scalar relativity (X2C), in x2c-TZVPPall with diffuse s, p and d functions (on H, x2c-TZVPall with a diffuse s). Each electronic state is the lowest found in ωB97X-D3(BJ), and the other methods start from it. Open shells are unrestricted, and so is a singlet where that was found to lower it. The main method is ωB97M-V, whose VV10 term is added after convergence, and B2GP-PLYP is a double hybrid. Each species has the spin that is lowest in ωB97M-V, unless all three other functionals put another lower. PBE0, and r²SCAN more so, tend to spread a hole or an extra electron too widely, which makes such ions too stable. An anion counts only if it holds its electron, in ωB97M-V and at its own structure, since the energy of one that doesn't depends on the basis.", "shared_terms": "Every method's value includes the same spin–orbit shift, from two-component X2C with Boettger's screening, in a split-valence basis, with 30% exact and 70% non-collinear Slater exchange, whose spin part is scaled where a transition metal's spin would otherwise change. In tests that scaling itself lowered a state by up to 0.14 eV (2% of an ionisation energy), and which states had it isn't recorded. The shift can also miss much of a degenerate level's lowering, which matters most in small radicals of heavy metals. Adiabatic values and thresholds are for 0 K, with the same unscaled zero-point energies. Vertical ones have none. An affinity is positive where the anion lies below the neutral.", "neutrals_whose_search_was_refined_in_PBE0-D3(BJ)_in_dft": ["Ru(CO)3", "allyl", "Ru(allyl)(CO)2", "CO"]}, "checks_against_measurements": ["On 24 measured vertical ionisation energies of transition metals' compounds (d⁰ and d¹⁰ halides and oxides, metallocenes and two carbonyls), ωB97M-V is off by a mean of 0.22 eV (2.3%), which passes the limit of 5% that was set beforehand, as do its trends. It had no case like this one, so this counts as unchecked.", "On 23 measured adiabatic ionisation energies of transition metals' compounds (small oxides, carbonyls, Cp compounds and three monofluorides), ωB97M-V is off by a mean of 0.22 eV (2.9%), which passes the limit of 5% that was set beforehand, as do its trends. It had no case like this one, so this counts as unchecked.", "On 36 measured adiabatic electron affinities of transition metals' compounds (mostly oxides and carbonyls, with only two halides), ωB97M-V is off by a mean of 0.20 eV (9.8%), which passes the limit of 12% that was set beforehand, as do its trends. It had no case like this one, so this counts as unchecked.", "On 14 measured vertical detachment energies (two thirds of them of metal halides' closed-shell anions), ωB97M-V is off by a mean of 0.13 eV (2.7%), but that is too few to judge. It gave no value for 1 more. Its mean signed error is -2.0%, and its largest is 0.22 eV. Its differences between related molecules are 17% off, and 5 of the 5 that are clearly not zero have the right sign. The other methods' mean errors are PBE0-D3(BJ) 11.1% on 14, r²SCAN-D4 15.0% on 14, B2GP-PLYP-D3(BJ) 5.4% on 14, CCSD(T) 1.2% on 14.", "On 16 measured thresholds of dissociative ionisation (of halomethanes, three hydrides and three carbonyls), ωB97M-V is off by a mean of 0.25 eV (2.1%), which passes the limit of 3% that was set beforehand, as do its trends. It had no case like this one, so this counts as unchecked.", "Vertical affinities and the other thresholds have no check of their own."], "check_of_the_search": "120 of these molecules, of up to 25 atoms, were drawn at random and calculated again from other starts, with twice the search. Of 63 main-group ones, 59 kept their ionisation energies and adiabatic affinity within 0.05 eV (about 0.5% of an ionisation energy), and in 1 a value changed by over 0.2 eV or only one search found the ion. Of 57 with a transition metal, 54 kept their ionisation energies and adiabatic affinity within 0.05 eV (about 0.5% of an ionisation energy), and in none a value changed by over 0.2 eV or only one search found the ion.", "check_in_a_second_code": "Psi4 1.11 repeated ωB97M-V's single points for 56 small molecules drawn at random, from its own first guess and with no search for the electronic state. Of 99 adiabatic ionisation energies and affinities, 88 agree within 0.02 eV (about 0.2% of an ionisation energy, or 1% of an affinity), and 9 differ by over 0.1 eV. In 8 of those Psi4's total energies are the higher, as they would be if it stopped in a higher state. The median difference is 0.3 meV. ", "doubts": ["Some of these results are doubtful; see the notes after them."], "ionisation": {"vertical_ionisation_energy": {"eV": {"ωB97M-V": 7.27, "PBE0-D3(BJ)": 7.42, "r²SCAN-D4": 7.49, "B2GP-PLYP-D3(BJ)": 7.49}, "agreement": "They agree on its sign, and span 0.22 eV (3% of ωB97M-V's).", "of_which_eV": {"spin–orbit": 0.0}}, "adiabatic_ionisation_energy": {"eV": {"ωB97M-V": 6.64, "PBE0-D3(BJ)": 6.8, "r²SCAN-D4": 6.92, "B2GP-PLYP-D3(BJ)": 6.86}, "agreement": "They agree on its sign, and span 0.28 eV (4% of ωB97M-V's).", "of_which_eV": {"zero-point": 0.03, "spin–orbit": 0.0}}, "the_ion's_relaxation_from_the_neutral's_structure_in_ωB97M-V_eV": -0.66, "the_orbital_that_is_emptied_in_ωB97M-V": {"percent_on": {"Ru 4d": 46, "C 2p": 24, "C 2s": 14, "O 2p": 7, "beyond the free atoms' filled and partly filled shells": 7}, "rms_radius_Å": 1.7, "without_that_electron_it_is_a": "singlet"}}, "attachment": {"vertical_electron_affinity": {"eV": {"ωB97M-V": 1.46, "PBE0-D3(BJ)": 1.53, "r²SCAN-D4": 1.6, "B2GP-PLYP-D3(BJ)": 1.87}, "agreement": "They agree on its sign, and span 0.41 eV (28% of ωB97M-V's).", "of_which_eV": {"spin–orbit": 0.0}}, "adiabatic_electron_affinity": {"eV": {"ωB97M-V": 1.9, "PBE0-D3(BJ)": 2.03, "r²SCAN-D4": 2.13, "B2GP-PLYP-D3(BJ)": 2.35}, "agreement": "They agree on its sign, and span 0.45 eV (24% of ωB97M-V's).", "of_which_eV": {"zero-point": 0.04, "spin–orbit": 0.0}}, "anion's_vertical_detachment_energy": {"eV": {"ωB97M-V": 2.58, "PBE0-D3(BJ)": 2.65, "r²SCAN-D4": 2.69, "B2GP-PLYP-D3(BJ)": 2.97}, "agreement": "They agree on its sign, and span 0.39 eV (15% of ωB97M-V's).", "of_which_eV": {"spin–orbit": 0.0}}, "the_ion's_relaxation_from_the_neutral's_structure_in_ωB97M-V_eV": -0.4, "the_extra_electron's_orbital_in_the_relaxed_anion_in_ωB97M-V": {"percent_on": {"Ru 4d": 43, "C 2p": 30, "C 2s": 10, "O 2p": 9, "beyond the free atoms' filled and partly filled shells": 5}, "rms_radius_Å": 1.9, "without_that_electron_it_is_a": "doublet"}}, "breaking": {"a_threshold_is": "The least energy that an electron has to bring, for two parts at rest in their lowest forms. An ion can appear later than that, since no barrier or rate of breaking is calculated, and attachment happens only at the molecule's resonances, which aren't calculated either. A negative threshold means that the step gives out energy. To break a bond into neutrals or an ion pair, an electron usually has to excite the molecule first, which can take several eV more than the energy given. Only the breaks that are listed were calculated, and another, such as one within a ligand or the loss of H2 or HX, may need less.", "breaks": [{"parts": [{"species": "Ru(CO)3", "name": "tricarbonylruthenium", "spins": {"Ru(CO)3": "singlet", "Ru(CO)3⁺": "doublet", "Ru(CO)3⁻": "doublet"}, "in_ωB97M-V_eV": {"adiabatic ionisation energy": 7.16, "adiabatic electron affinity": 1.58}}, {"species": "allyl", "name": "allyl radical", "spins": {"allyl": "doublet", "allyl⁺": "singlet", "allyl⁻": "singlet"}, "in_ωB97M-V_eV": {"adiabatic ionisation energy": 8.01, "adiabatic electron affinity": 0.49}}], "thresholds": [{"bond dissociation energy at 0 K": "Ru(allyl)(CO)3 → Ru(CO)3 + allyl", "eV": {"ωB97M-V": 2.69, "PBE0-D3(BJ)": 2.58, "r²SCAN-D4": 2.52, "B2GP-PLYP-D3(BJ)": 2.66}, "agreement": "They agree on its sign, and span 0.17 eV (6% of ωB97M-V's).", "of_which_eV": {"zero-point": -0.15, "spin–orbit": 0.0}}, {"dissociative ionisation": "e⁻ + Ru(allyl)(CO)3 → Ru(CO)3⁺ + allyl + 2 e⁻", "eV": {"ωB97M-V": 9.85, "PBE0-D3(BJ)": 10.05, "r²SCAN-D4": 10.21, "B2GP-PLYP-D3(BJ)": 10.46}, "agreement": "They agree on its sign, and span 0.61 eV (6% of ωB97M-V's).", "of_which_eV": {"zero-point": -0.14, "spin–orbit": 0.0}, "dissociation_energy_of_Ru(allyl)(CO)3⁺_into_these_in_ωB97M-V_eV": 3.21}, {"dissociative ionisation": "e⁻ + Ru(allyl)(CO)3 → Ru(CO)3 + allyl⁺ + 2 e⁻", "eV": {"ωB97M-V": 10.7, "PBE0-D3(BJ)": 10.76, "r²SCAN-D4": 10.83, "B2GP-PLYP-D3(BJ)": 10.64}, "agreement": "They agree on its sign, and span 0.19 eV (2% of ωB97M-V's).", "of_which_eV": {"zero-point": -0.08, "spin–orbit": 0.0}, "dissociation_energy_of_Ru(allyl)(CO)3⁺_into_these_in_ωB97M-V_eV": 4.06}, {"dissociative attachment": "e⁻ + Ru(allyl)(CO)3 → Ru(CO)3⁻ + allyl", "eV": {"ωB97M-V": 1.11, "PBE0-D3(BJ)": 0.76, "r²SCAN-D4": 0.52, "B2GP-PLYP-D3(BJ)": 0.68}, "agreement": "They agree on its sign, and span 0.59 eV (53% of ωB97M-V's).", "of_which_eV": {"zero-point": -0.19, "spin–orbit": 0.0}, "dissociation_energy_of_Ru(allyl)(CO)3⁻_into_these_in_ωB97M-V_eV": 3.01}, {"dissociative attachment": "e⁻ + Ru(allyl)(CO)3 → Ru(CO)3 + allyl⁻", "eV": {"ωB97M-V": 2.21, "PBE0-D3(BJ)": 2.18, "r²SCAN-D4": 2.19, "B2GP-PLYP-D3(BJ)": 2.2}, "agreement": "They agree on its sign, and span 0.03 eV (1% of ωB97M-V's).", "of_which_eV": {"zero-point": -0.22, "spin–orbit": 0.0}, "dissociation_energy_of_Ru(allyl)(CO)3⁻_into_these_in_ωB97M-V_eV": 4.11}, {"ion pair": "e⁻ + Ru(allyl)(CO)3 → Ru(CO)3⁻ + allyl⁺ + e⁻", "eV": {"ωB97M-V": 9.12, "PBE0-D3(BJ)": 8.95, "r²SCAN-D4": 8.83, "B2GP-PLYP-D3(BJ)": 8.65}, "agreement": "They agree on its sign, and span 0.47 eV (5% of ωB97M-V's).", "of_which_eV": {"zero-point": -0.12, "spin–orbit": 0.0}}]}, {"parts": [{"species": "Ru(allyl)(CO)2", "name": "(allyl)dicarbonylruthenium", "spins": {"Ru(allyl)(CO)2": "doublet", "Ru(allyl)(CO)2⁺": "singlet", "Ru(allyl)(CO)2⁻": "singlet"}, "in_ωB97M-V_eV": {"adiabatic ionisation energy": 7.23, "adiabatic electron affinity": 1.54}}, {"species": "CO", "name": "carbon monoxide", "spins": {"CO": "singlet", "CO⁺": "doublet"}, "in_ωB97M-V_eV": {"adiabatic ionisation energy": 14.21}, "notes": ["No form of CO⁻ was found that holds its electron and lies less than 1 eV above CO, in ωB97X-D3(BJ) and without zero-point energy."]}], "thresholds": [{"bond dissociation energy at 0 K": "Ru(allyl)(CO)3 → Ru(allyl)(CO)2 + CO", "eV": {"ωB97M-V": 1.0, "PBE0-D3(BJ)": 1.23, "r²SCAN-D4": 1.4, "B2GP-PLYP-D3(BJ)": 1.31}, "agreement": "They agree on its sign, and span 0.40 eV (40% of ωB97M-V's).", "of_which_eV": {"zero-point": -0.1, "spin–orbit": -0.01}}, {"dissociative ionisation": "e⁻ + Ru(allyl)(CO)3 → Ru(allyl)(CO)2⁺ + CO + 2 e⁻", "eV": {"ωB97M-V": 8.22, "PBE0-D3(BJ)": 8.54, "r²SCAN-D4": 8.73, "B2GP-PLYP-D3(BJ)": 8.57}, "agreement": "They agree on its sign, and span 0.51 eV (6% of ωB97M-V's).", "of_which_eV": {"zero-point": -0.06, "spin–orbit": 0.0}, "dissociation_energy_of_Ru(allyl)(CO)3⁺_into_these_in_ωB97M-V_eV": 1.58}, {"dissociative ionisation": "e⁻ + Ru(allyl)(CO)3 → Ru(allyl)(CO)2 + CO⁺ + 2 e⁻", "eV": {"ωB97M-V": 15.21, "PBE0-D3(BJ)": 15.2, "r²SCAN-D4": 15.24, "B2GP-PLYP-D3(BJ)": 15.34}, "agreement": "They agree on its sign, and span 0.14 eV (1% of ωB97M-V's).", "of_which_eV": {"zero-point": -0.09, "spin–orbit": -0.01}, "dissociation_energy_of_Ru(allyl)(CO)3⁺_into_these_in_ωB97M-V_eV": 8.57}, {"dissociative attachment": "e⁻ + Ru(allyl)(CO)3 → Ru(allyl)(CO)2⁻ + CO", "eV": {"ωB97M-V": -0.54, "PBE0-D3(BJ)": -0.44, "r²SCAN-D4": -0.42, "B2GP-PLYP-D3(BJ)": -0.88}, "agreement": "They agree on its sign, and span 0.46 eV (85% of ωB97M-V's).", "of_which_eV": {"zero-point": -0.15, "spin–orbit": 0.0}, "dissociation_energy_of_Ru(allyl)(CO)3⁻_into_these_in_ωB97M-V_eV": 1.36}, {"ion pair": "e⁻ + Ru(allyl)(CO)3 → Ru(allyl)(CO)2⁻ + CO⁺ + e⁻", "eV": {"ωB97M-V": 13.67, "PBE0-D3(BJ)": 13.54, "r²SCAN-D4": 13.41, "B2GP-PLYP-D3(BJ)": 13.14}, "agreement": "They agree on its sign, and span 0.53 eV (4% of ωB97M-V's).", "of_which_eV": {"zero-point": -0.15, "spin–orbit": 0.0}}]}], "notes": ["In ωB97M-V the lowest dissociative ionisation here is e⁻ + Ru(allyl)(CO)3 → Ru(allyl)(CO)2⁺ + CO + 2 e⁻, at 8.22 eV. It's the lowest in the other methods too.", "In ωB97M-V the lowest dissociative attachment here is e⁻ + Ru(allyl)(CO)3 → Ru(allyl)(CO)2⁻ + CO, at -0.54 eV. It's the lowest in the other methods too."]}, "structures": [{"species": "Ru(allyl)(CO)3", "spin": "doublet", "⟨S²⟩_in_ωB97M-V": 0.75, "spins_relaxed": ["doublet", "quartet"], "starts_relaxed": {"by the learned potential": 30, "by DFT": 2}, "in_ωB97X-D3(BJ)": {"parts": [{"part": "Ru", "count": 1, "Hirshfeld_charge_e": 0.27, "Hirshfeld_spin": 0.63}, {"part": "allyl", "count": 1, "distances_Å": {"Ru–C": [2.177, 2.236, 2.236]}, "Hirshfeld_charge_e": -0.1, "Hirshfeld_spin": 0.11}, {"part": "CO", "count": 3, "distances_Å": {"Ru–C": 1.916}, "Hirshfeld_charge_e": -0.04, "Hirshfeld_spin": 0.07}], "angles_degrees": {"C–Ru–C": [96, 98], "C–Ru–allyl": [101, 128]}, "zero_point_energy_eV": 2.628, "atoms_Å": "Ru 0.000 0.000 0.000; C 1.937 1.088 -0.257; C 2.137 -0.160 0.381; C 1.752 -1.366 -0.255; H 2.102 1.176 -1.335; H 2.119 2.001 0.315; H 2.319 -0.173 1.463; H 1.903 -1.481 -1.332; H 1.796 -2.294 0.320; C -0.410 0.033 -1.871; O -0.674 0.051 -2.983; C -1.061 1.533 0.478; O -1.677 2.465 0.719; C -1.283 -1.356 0.466; O -2.036 -2.186 0.695"}}, {"species": "Ru(allyl)(CO)3⁺", "spin": "singlet", "spins_relaxed": ["singlet", "triplet"], "starts_relaxed": {"by the learned potential": 32, "by DFT": 3}, "in_ωB97X-D3(BJ)": {"parts": [{"part": "Ru", "count": 1, "Hirshfeld_charge_e": 0.46}, {"part": "allyl", "count": 1, "distances_Å": {"Ru–C": [2.177, 2.177, 2.211]}, "Hirshfeld_charge_e": 0.19}, {"part": "CO", "count": 2, "distances_Å": {"Ru–C": 1.984}, "Hirshfeld_charge_e": 0.12}, {"part": "CO", "count": 1, "distances_Å": {"Ru–C": 1.842}, "Hirshfeld_charge_e": 0.11}], "angles_degrees": {"C–Ru–C": [90, 99], "C–Ru–allyl": [99, 130]}, "zero_point_energy_eV": 2.661, "atoms_Å": "Ru 0.000 0.000 0.000; C -1.173 -1.358 1.233; C 0.188 -1.712 1.387; C 0.981 -1.930 0.236; H -1.761 -1.046 2.100; H -1.756 -1.829 0.425; H 0.682 -1.528 2.349; H 2.061 -2.062 0.331; H 0.527 -2.434 -0.632; C 1.232 0.659 -1.409; O 1.948 1.011 -2.205; C -1.427 1.366 -0.180; O -2.256 2.125 -0.263; C 0.856 1.049 1.250; O 1.384 1.668 2.039"}}, {"species": "Ru(allyl)(CO)3⁻", "spin": "singlet", "spins_relaxed": ["singlet", "triplet"], "starts_relaxed": {"by the learned potential": 28, "by DFT": 3}, "in_ωB97X-D3(BJ)": {"parts": [{"part": "Ru", "count": 1, "Hirshfeld_charge_e": 0.19}, {"part": "allyl", "count": 1, "distances_Å": {"Ru–C": [2.118, 2.202, 2.203]}, "Hirshfeld_charge_e": -0.45}, {"part": "CO", "count": 2, "distances_Å": {"Ru–C": 1.887}, "Hirshfeld_charge_e": -0.25}, {"part": "CO", "count": 1, "distances_Å": {"Ru–C": 1.913}, "Hirshfeld_charge_e": -0.24}], "angles_degrees": {"C–Ru–C": [93, 107], "C–Ru–allyl": [109, 119]}, "zero_point_energy_eV": 2.59, "atoms_Å": "Ru 0.000 0.000 0.000; C -0.530 -0.744 2.004; C 0.722 -0.036 1.991; C 1.740 -0.650 1.184; H -0.507 -1.839 2.050; H -1.378 -0.291 2.531; H 0.861 0.929 2.486; H 1.832 -1.743 1.204; H 2.693 -0.123 1.059; C -1.549 1.069 -0.138; O -2.515 1.714 -0.192; C 1.028 1.147 -1.090; O 1.690 1.840 -1.748; C -0.315 -1.598 -1.004; O -0.525 -2.538 -1.650"}}], "notes_on_the_results": {"doubts": ["ωB97M-V lies 0.35 eV outside the other functionals' range for e⁻ + Ru(allyl)(CO)3 → Ru(CO)3⁻ + allyl (and over 0.3 eV for 1 more threshold), so the main value is unsure. In smaller compounds of transition metals where it did so, CCSD(T) usually lay towards the others."]}, "run_times": ["search over shapes, conformers and spins, with the learned potential OrbMol-v2 (15 atoms): 47 s on 4 vCPUs (AMD EPYC).", "ωB97X-D3(BJ) relaxations of a neutral species, with its vibrations, and its single points in four functionals and with spin–orbit coupling, and its ions at that structure, its Hartree–Fock orbitals and its dipole in small fields, in PySCF, 3 runs (7 to 15 atoms): 839 to 2,478 s each on 8 vCPUs (AMD EPYC).", "search over the ions' shapes, conformers and spins, with the learned potential OrbMol-v2, 4 runs (7 to 15 atoms): 23 to 125 s each on 4 vCPUs (AMD EPYC).", "ωB97X-D3(BJ) relaxations of a cation, with its vibrations, and its single points in four functionals and with spin–orbit coupling, in PySCF, 3 runs (7 to 15 atoms): 746 to 1,896 s each on 8 vCPUs (AMD EPYC).", "ωB97X-D3(BJ) relaxations of an anion, with its vibrations, and its single points in four functionals and with spin–orbit coupling, in PySCF, 3 runs (7 to 15 atoms): 928 to 1,803 s each on 8 vCPUs (AMD EPYC, Intel Xeon).", "ωB97X-D3(BJ) relaxations of a neutral species, with its vibrations, and its single points in four functionals and with spin–orbit coupling, and its ions at that structure, its Hartree–Fock orbitals and its dipole in small fields, in PySCF, 2 runs (2 to 8 atoms): 21 to 275 s each on 4 vCPUs (AMD EPYC).", "ωB97X-D3(BJ) relaxations of a cation, with its vibrations, and its single points in four functionals and with spin–orbit coupling, in PySCF, 2 runs (2 to 8 atoms): 26 to 130 s each on 4 vCPUs (AMD EPYC).", "ωB97X-D3(BJ) relaxations of an anion, with its vibrations, and its single points in four functionals and with spin–orbit coupling, in PySCF (8 atoms): 205 s on 4 vCPUs (AMD EPYC).", "ωB97X-D3(BJ) relaxations of an anion, in PySCF (2 atoms): 14 s on 4 vCPUs (AMD EPYC)."]}